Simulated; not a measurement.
{"formula": "Y2Ag2SeS3", "space_group": "Cm", "property": "electronic permittivity and Born charges", "method": {"name": "HSE06 perturbation theory, with the ions held, on the structure from r²SCAN", "program": "dft", "known_error": "In our tests of HSE06 on 19 crystals without moments, the electronic permittivity was typically 2% from the measured one, and at worst 35% too low."}, "notes": ["The indices and the reflectance, at normal incidence, hold well below the gap and above the vibrations, and the polarisability is by Clausius and Mossotti's relation. A single permittivity is a mean over directions, and the single index and the reflectance follow from the mean electronic permittivity. The principal indices are listed lowest first, and the birefringence is their spread.", "Tensors have x along a and y in the plane of a and b, and a Born tensor is that of the atom at its site's listed position, with a row for each direction of the field. An element's sites are numbered in the structure's order.", "The structure's stability wasn't tested in HSE06.", "The remaining notes are on the crystal's structure and ground state.", "r²SCAN puts Cu's and Ag's filled d levels too high, so such a compound's gap is typically 0.6 to 1.1 eV too narrow, and can close."], "caution": "Some of these results are doubtful; see the notes after them.", "structure": {"cell": {"a": 9.465, "b": 9.226, "c": 4.135, "beta": 90.85}, "sites": [["Ag", "4b", 0, 0.2493, 0], ["Y", "2a", 0.2401, 0, 0.7917], ["Y", "2a", 0.7544, 0, 0.2519], ["Se", "2a", 0.4501, 0, 0.3001], ["S", "2a", 0.0468, 0, 0.2802], ["S", "4b", 0.2482, 0.3004, 0.7555]], "relaxed_in": "r²SCAN", "starting_structure": "a calculated one from the Open Quantum Materials Database"}, "values": {"electronic_permittivity": 6.67, "refractive_index": 2.58, "principal_refractive_indices": [2.506, 2.609, 2.633], "birefringence": 0.127, "reflectance_below_the_gap": 0.195, "electronic_polarisability_Å3_per_formula_unit": 28.2, "electronic_permittivity_tensor": [[6.93, 0, -0.03], [0, 6.81, 0], [-0.03, 0, 6.28]], "born_charges_e": [{"site": "Ag", "mean": 0.99, "tensor": [[1.08, -0.07, 0.01], [0.08, 1.07, 0], [0.02, -0.01, 0.8]]}, {"site": "Y1", "mean": 4.18, "tensor": [[4.01, 0, -0.04], [0, 4.23, 0], [-0.07, 0, 4.3]]}, {"site": "Y2", "mean": 4.22, "tensor": [[4.38, 0, -0.06], [0, 3.97, 0], [-0.09, 0, 4.31]]}, {"site": "Se", "mean": -2.46, "tensor": [[-3.21, 0, 0.15], [0, -1.67, 0], [0.13, 0, -2.48]]}, {"site": "S1", "mean": -2.66, "tensor": [[-3.48, 0, -0.12], [0, -1.84, 0], [-0.03, 0, -2.65]]}, {"site": "S2", "mean": -2.63, "tensor": [[-1.93, 0.02, 0.02], [0, -3.41, 0.13], [0.01, 0.05, -2.54]]}]}, "ground_state": {"method": "r²SCAN", "program": "dft", "energy_above_hull_meV_per_atom": 27, "magnetic_order": "none"}, "notes_on_the_results": {"notes": ["Those differ slightly, which adds to the error of any difference between the runs, and can by itself fail a check.", "The field's k-mesh was a little too coarse. So HSE06's response is corrected by two thirds of the change that r²SCAN shows from that mesh to a converged one, since HSE06's electronic permittivity changed by about that share in our tests. Uncorrected, the mean electronic permittivity is 6.53.", "Where the gap without exact exchange is narrow or closed, as it is here, HSE06's electronic permittivity can be far off."]}, "run_times": {"this_property": ["HSE06 single point (8 atoms, 48 k-points): 12 s on 16 vCPUs (AMD EPYC).", "HSE06 DFPT permittivity and Born charges with their ground state (8 atoms, 48 k-points): 11 min on 16 vCPUs (AMD EPYC).", "r²SCAN DFPT permittivity and Born charges with their ground state (8 atoms, 48 k-points): 39 s on 16 vCPUs (AMD EPYC).", "r²SCAN DFPT permittivity and Born charges with their ground state (8 atoms, 128 k-points, further k-points of its own for the field's response): 24 s on 16 vCPUs (AMD EPYC).", "Together these used 3.2 vCPU-hours."]}}